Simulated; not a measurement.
{"formula": "Co5Ga4Al", "space_group": "P4/mmm", "property": "altermagnetism and spin splitting", "method": {"name": "r²SCAN", "program": "dft", "known_error": "Its classing of a given order agreed with a second analysis for all 137 antiferromagnets in our tests, so it is as sure as the calculated order and structure."}, "notes": ["The remaining notes are on the crystal's structure and ground state.", "r²SCAN can give a metal moments that are too large, or that the real one lacks, and can choose the wrong order."], "values": {"is_altermagnet": false, "largest_spin_moment_within_a_sphere_μB": 0.73}, "structure": {"cell": {"a": 2.877, "c": 13.994}, "sites": [["Co", "1a", 0, 0, 0], ["Co", "2g", 0, 0, 0.2005], ["Co", "2g", 0, 0, 0.4001], ["Ga", "2h", 0.5, 0.5, 0.1003], ["Ga", "2h", 0.5, 0.5, 0.3012], ["Al", "1d", 0.5, 0.5, 0.5]], "relaxed_in": "r²SCAN", "starting_structure": "a calculated one from the Alexandria database"}, "ground_state": {"method": "r²SCAN", "program": "dft", "energy_above_hull_meV_per_atom": 0, "magnetic_order": "antiferromagnetic"}, "notes_on_the_results": {"notes": ["In the calculated order, spins are opposed in all of the Co2–Co3 pairs at 2.79 Å and in all of the Co3–Co3 pairs at 2.80 Å. An element's sites are numbered as they come in the structure. The real crystal's pattern can be another.", "It isn't an altermagnet, since a translation takes one spin's atoms to the other's, which makes the two spins' bands the same at every k-point. None of the orders that were searched is one."]}}